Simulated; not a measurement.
{"formula": "Ti3NiRh2GaAl2", "space_group": "Amm2", "property": "electric field gradients and quadrupole couplings", "method": {"name": "r²SCAN", "program": "our DFT code", "known_error": "In our tests on 74 crystals, 83 quadrupole couplings of various elements lay typically 10% from the measured ones, and within 25% four times in five, though small ones can be far off."}, "notes": ["The gradients are for atoms at rest. Vzz is the tensor's principal value of largest size. A coupling is the size of eQVzz/h, for the isotope's tabulated quadrupole moment Q (Stone, IAEA, INDC(NDS)-0833, 2021). A site's number counts its element's sites in the structure's order.", "The gradient at Ni is less sure than the known error says. In our repeats of gradients over 0.3 × 10²¹ V/m² that passed our other checks, our DFT code's and VASP's sizes differed by over a quarter at 17 of 48 sites of Ni and 12 of 44 of Ir, against 4% of all others."], "caution": "Some of these results are doubtful; see the notes after them.", "values": {"sites": {"Ti1": {"Vzz_1e21_V_per_m2": 2.68, "asymmetry": 0.21, "isotope": "49Ti", "quadrupole_coupling_size_MHz": 16.0, "highest_NQR_line_MHz": 3.41}, "Ti2": {"Vzz_1e21_V_per_m2": 1.82, "asymmetry": 0.44, "isotope": "49Ti", "quadrupole_coupling_size_MHz": 10.8, "highest_NQR_line_MHz": 2.28}, "Ni": {"Vzz_1e21_V_per_m2": 1.97, "asymmetry": 0.32, "isotope": "61Ni", "quadrupole_coupling_size_MHz": 7.72, "highest_NQR_line_MHz": 3.92}, "Rh": {"Vzz_1e21_V_per_m2": 11.6, "asymmetry": 0.26}, "Ga": {"Vzz_1e21_V_per_m2": 5.37, "asymmetry": 0.15, "isotope": "69Ga", "quadrupole_coupling_size_MHz": 22.2, "highest_NQR_line_MHz": 11.1}, "Al": {"Vzz_1e21_V_per_m2": 1.41, "asymmetry": 0.18, "Vzz_axis": "along a", "isotope": "27Al", "quadrupole_coupling_size_MHz": 4.99, "highest_NQR_line_MHz": 1.49}}}, "structure": {"cell": {"a": 3.022, "b": 12.206, "c": 7.105}, "sites": [["Ti", "2a", 0, 0, 0], ["Ti", "4d", 0, 0.1931, 0.4107], ["Ni", "2a", 0, 0, 0.6024], ["Rh", "4e", 0.5, 0.1692, 0.1029], ["Ga", "2b", 0.5, 0, 0.336], ["Al", "4e", 0.5, 0.131, 0.7399]], "relaxed_in": "r²SCAN", "starting_structure": "a calculated one from the Open Quantum Materials Database"}, "ground_state": {"method": "r²SCAN", "program": "our DFT code", "energy_above_hull_meV_per_atom": 43, "magnetic_order": "none"}, "notes_on_the_results": {"notes": ["By Löwdin's projections, Al's p orbital along the axis of Vzz holds 0.79 electrons, and the two across it 0.89 each on average. These counts move charge from anions to cations, so they compare only between sites with like neighbours, and to about 0.03 electron. In our tests an imbalance of under 0.2 electron followed the gradient poorly.", "At Ti1, Ti2, Ni, Rh and Ga, a coarser mesh of k-points may change the gradient by up to a quarter, or by 0.04 × 10²¹ V/m² where it is small."]}, "run_times": {"this_property": ["Our DFT code, r²SCAN single point with electric field gradients, 2 runs (9 atoms): 21 s (1,440 k-points) and 46 s (3,072 k-points) on 16 vCPUs (AMD EPYC).", "Our DFT code, r²SCAN single point (9 atoms, 660 k-points): 60 s on 4 vCPUs (Intel Xeon).", "Together these used 22 vCPU-minutes."]}}